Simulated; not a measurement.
{"material": "amorphous SiO₂/largely crystalline HfO₂ with an oxide layer of 75% Be and 25% In", "family": "dipole layers between amorphous silica and largely crystalline hafnia", "design": {"dopant": "In", "codopant": "Be", "share": 75}, "added_cations_1e14_per_cm2": {"Be": 5.44, "In": 1.81}, "method": "Learned potentials made this structure. NEP89 quenched the two films, and PET-MAD relaxed them, and then, with every mass set to 25 u, melted the middle of the stack at 5000 K, held it at 3200 K for 4.5 ps, cooled it to 1400 K in 9 ps and then to 100 K, and relaxed it. r²SCAN at 500 eV (PAW, Γ point, dipole correction) then relaxed it for up to 12 steps, towards 0.12 eV/Å. Atoms tagged 0 stayed where the potentials put them, and those tagged 2 moved as one body. The undoped stacks' and crystalline oxides' values were calculated beforehand in the DFT code, with the same PAW files. A threshold shift is the vacuum step of a blank, which is the same stack with a layer of HfO₂, less this stack's.", "check_against_measurements": "This method missed its check: for six elements, differences between mean shifts were 0.32 V off, where 0.25 was allowed and predicting no change gives 0.44. That supports a large change's direction, and not its size. The other quantities are unchecked. No measured shift was compared for Be. No measured shift was compared for In.", "limits": "There is no silicon channel, gate metal or fixed charge, and the layer was put at the interface by hand. The potentials have no explicit long-range electrostatics. PET-MAD's energies favour large dipoles more than r²SCAN's do, so it probably exaggerates differences between layers. The slab's free faces can set its gap. The melt's height is fixed by an assumed volume for each oxide, which the added thickness mostly repeats.", "note": "This is one small glass. Its step scatters from glass to glass by 0.6 to 1.2 V, depending on the layer, so only the mean of many is a prediction. A state's shares are as the DFT code divides it among the atoms, and another division would give other shares.", "zero_of_the_shifts": "The blank only adds HfO₂ to HfO₂, which should shift nothing, yet its vacuum step lies 0.26 ± 0.05 V from that of the stack with no layer, for an unknown cause. So the zero of these shifts is unsure by about that much, and those from the blank were mostly more negative than the measured ones.", "threshold_shift_of_all_cells_V": {"mean": 0.143, "standard_error": 0.076, "cells": 128, "mean_from_the_stack_with_no_layer": 0.407}, "r2SCAN": {"vacuum_step_hafnia_less_silica_eV": -2.179, "slab_gap_eV": 2.917, "highest_filled_state_shares": {"O": 0.94, "Si": 0.03, "Hf": 0.0, "Be": 0.02, "In": 0.0}, "lowest_empty_state_shares": {"O": 0.5, "Si": 0.02, "Hf": 0.06, "Be": 0.03, "In": 0.4}, "threshold_shift_V": 1.181, "largest_force_left_eV_per_angstrom": 0.099, "dopants": {"Be": {"effective_coordination_number": 3.46, "oxygen_bond_angstrom": 1.607, "share_of_its_oxygens_on_Si": 0.4, "share_of_its_oxygens_on_Hf": 0.75}, "In": {"effective_coordination_number": 4.31, "oxygen_bond_angstrom": 2.15, "share_of_its_oxygens_on_Si": 0.25, "share_of_its_oxygens_on_Hf": 0.62}}, "Si_O_Si_bridges": 42, "oxygens_on_one_Si": 13, "O_O_bonds": 0}, "structure_from_the_learned_potentials": {"cell_angstrom": [10.5, 10.5, 28.0], "elements": "O O Si Si Si Si O Si O O O Si O O O O O O O O Si Si Si Si O O O O O O O Si O O O O O O Si O Si O O O Si Si Si Si O O Si Si Si O O O Si O O O O O O Si Si Si O O O O O O Hf O O O Hf O Hf O O Hf Hf O Hf O O O O Hf O Hf Hf O O O O O O O O O O O O O O O O Hf O O Hf Hf O Hf O O O O Hf Hf Hf O Hf Hf Hf Hf O O O O O O Hf O O O O Hf Hf O O Hf Be Be Be O O O In O Be O Be O O In O O Be", "tags": "01000011111001110101001001000010001001101101101111101111101100010011000011211122222122212221112211222121211111121222211212121221121122211211212111111111111111111", "positions_angstrom": [[1.488, 1.186, 7.072], [3.515, 1.534, 9.862], [5.208, 3.607, 6.416], [2.001, 6.512, 8.637], [0.108, 1.765, 7.767], [2.524, 10.424, 6.846], [5.919, 5.45, 19.095], [8.194, 10.408, 12.042], [3.178, 3.553, 11.682], [0.453, 7.361, 11.884], [0.701, 5.588, 17.153], [10.142, 4.735, 8.067], [2.964, 9.984, 8.365], [1.042, 9.804, 10.749], [4.779, 9.896, 10.582], [8.271, 9.83, 13.569], [0.076, 7.246, 5.273], [6.771, 0.702, 11.867], [6.92, 10.474, 6.285], [5.39, 9.617, 13.361], [5.449, 0.636, 6.619], [6.545, 5.991, 6.558], [3.816, 5.03, 11.651], [3.738, 6.014, 6.281], [5.057, 3.62, 8.033], [6.834, 4.417, 10.216], [7.717, 6.801, 5.802], [5.443, 2.107, 5.94], [2.614, 6.814, 5.449], [1.752, 9.341, 5.915], [2.076, 7.47, 9.922], [5.653, 4.68, 9.096], [9.348, 0.839, 7.258], [1.266, 7.563, 7.641], [7.879, 6.889, 9.872], [9.539, 5.99, 7.246], [3.376, 6.123, 7.866], [1.734, 8.696, 13.41], [8.217, 5.334, 10.37], [9.103, 8.836, 6.388], [1.31, 9.592, 14.684], [0.214, 1.524, 9.37], [10.342, 3.314, 7.286], [9.498, 0.791, 11.623], [7.415, 2.595, 15.231], [9.23, 7.217, 6.202], [3.087, 1.98, 11.367], [5.26, 0.062, 12.04], [4.467, 5.185, 10.16], [9.161, 4.526, 9.307], [0.414, 0.802, 10.819], [4.172, 0.146, 9.244], [1.826, 7.04, 13.075], [6.292, 1.441, 15.151], [10.024, 8.176, 9.515], [2.749, 6.204, 11.952], [0.767, 8.224, 10.534], [7.96, 9.428, 8.482], [1.522, 1.653, 11.632], [8.113, 9.128, 11.075], [6.523, 4.466, 5.99], [3.907, 4.44, 5.854], [3.986, 0.092, 6.099], [8.427, 8.391, 9.682], [1.427, 7.761, 6.024], [8.323, 10.082, 7.056], [4.784, 5.139, 13.008], [4.144, 1.219, 12.356], [5.176, 6.732, 6.091], [1.083, 5.178, 8.677], [6.45, 5.825, 8.209], [5.37, 0.556, 8.238], [7.714, 1.596, 18.56], [10.169, 4.084, 15.22], [7.658, 4.082, 20.905], [1.184, 0.683, 14.349], [6.614, 9.98, 14.956], [9.105, 7.89, 18.435], [7.659, 7.862, 22.284], [0.664, 6.616, 20.702], [4.159, 4.087, 20.914], [5.909, 5.198, 21.188], [4.157, 7.865, 22.29], [10.332, 0.751, 16.784], [5.909, 10.454, 21.196], [0.659, 4.086, 20.914], [9.408, 1.317, 22.676], [4.045, 2.988, 16.883], [2.408, 1.321, 22.684], [4.158, 2.617, 22.308], [5.909, 1.319, 22.674], [0.486, 6.91, 18.625], [9.551, 4.243, 17.296], [3.355, 8.217, 17.881], [2.409, 9.014, 22.721], [2.409, 3.766, 22.727], [8.04, 2.797, 16.749], [0.822, 2.944, 17.054], [9.405, 3.762, 22.726], [0.662, 9.34, 20.904], [4.151, 1.368, 20.721], [5.272, 9.397, 16.323], [2.407, 6.571, 22.667], [2.437, 9.345, 15.873], [7.657, 1.364, 20.719], [5.598, 0.073, 18.964], [2.374, 4.246, 15.241], [9.436, 2.783, 18.783], [9.415, 5.453, 19.058], [4.276, 1.742, 18.606], [8.708, 2.02, 14.425], [4.147, 6.616, 20.703], [7.561, 6.59, 18.57], [0.661, 7.864, 22.289], [5.911, 9.01, 22.716], [2.409, 10.46, 21.202], [7.659, 9.336, 20.898], [6.079, 7.927, 18.278], [8.05, 5.633, 16.843], [4.157, 9.341, 20.904], [2.437, 4.236, 17.394], [0.659, 2.617, 22.308], [3.962, 7.909, 15.913], [9.41, 6.567, 22.656], [0.024, 2.02, 15.227], [9.409, 5.197, 21.188], [2.408, 5.204, 21.193], [4.344, 6.681, 18.669], [6.024, 2.598, 18.791], [5.912, 3.763, 22.727], [7.992, 8.588, 15.725], [2.466, 5.668, 19.028], [5.907, 6.57, 22.654], [0.66, 1.369, 20.721], [7.659, 2.615, 22.304], [2.394, 0.231, 18.625], [3.202, 7.0, 14.222], [9.408, 9.007, 22.714], [6.643, 4.025, 14.846], [9.375, 9.448, 17.137], [9.41, 10.454, 21.197], [4.001, 5.872, 16.805], [7.657, 6.61, 20.7], [0.667, 1.532, 18.591], [2.237, 9.377, 17.672], [4.585, 6.483, 13.751], [9.785, 6.359, 12.701], [10.347, 9.053, 15.223], [9.486, 0.182, 19.075], [0.771, 5.99, 13.769], [7.513, 6.124, 14.884], [2.481, 2.825, 18.917], [8.996, 8.55, 14.423], [7.511, 10.45, 17.307], [0.972, 4.879, 14.791], [0.817, 8.697, 17.845], [8.919, 5.41, 11.798], [4.503, 4.133, 15.137], [8.872, 7.111, 13.776], [5.592, 6.933, 14.816], [6.064, 9.538, 17.829]]}, "structure_after_r2SCAN": {"cell_angstrom": [10.5, 10.5, 28.0], "elements": "O O Si Si Si Si O Si O O O Si O O O O O O O O Si Si Si Si O O O O O O O Si O O O O O O Si O Si O O O Si Si Si Si O O Si Si Si O O O Si O O O O O O Si Si Si O O O O O O Hf O O O Hf O Hf O O Hf Hf O Hf O O O O Hf O Hf Hf O O O O O O O O O O O O O O O O Hf O O Hf Hf O Hf O O O O Hf Hf Hf O Hf Hf Hf Hf O O O O O O Hf O O O O Hf Hf O O Hf Be Be Be O O O In O Be O Be O O In O O Be", "tags": "01000011111001110101001001000010001001101101101111101111101100010011000011211122222122212221112211222121211111121222211212121221121122211211212111111111111111111", "positions_angstrom": [[1.488, 1.186, 7.072], [3.518, 1.524, 9.863], [5.208, 3.607, 6.416], [2.001, 6.512, 8.637], [0.108, 1.765, 7.767], [2.524, 10.424, 6.846], [5.922, 5.318, 18.822], [8.171, 10.423, 11.982], [3.22, 3.492, 11.69], [0.411, 7.311, 11.768], [0.689, 5.474, 16.88], [10.142, 4.735, 8.067], [2.964, 9.984, 8.365], [0.984, 9.812, 10.715], [4.763, 9.857, 10.555], [8.276, 9.821, 13.498], [0.076, 7.246, 5.273], [6.732, 0.687, 11.826], [6.92, 10.474, 6.285], [5.376, 9.517, 13.275], [5.449, 0.636, 6.619], [6.545, 5.991, 6.558], [3.794, 4.98, 11.584], [3.738, 6.014, 6.281], [5.057, 3.62, 8.033], [6.82, 4.393, 10.212], [7.717, 6.801, 5.802], [5.443, 2.107, 5.94], [2.614, 6.814, 5.449], [1.752, 9.341, 5.915], [2.09, 7.513, 9.894], [5.653, 4.68, 9.096], [9.348, 0.839, 7.258], [1.266, 7.563, 7.641], [7.893, 6.866, 9.895], [9.539, 5.99, 7.246], [3.376, 6.123, 7.866], [1.755, 8.653, 13.214], [8.206, 5.295, 10.362], [9.103, 8.836, 6.388], [1.302, 9.527, 14.489], [0.206, 1.558, 9.365], [10.342, 3.314, 7.286], [9.463, 0.819, 11.575], [7.379, 2.522, 14.969], [9.23, 7.217, 6.202], [3.074, 1.931, 11.367], [5.235, 0.014, 12.004], [4.452, 5.172, 10.118], [9.154, 4.51, 9.296], [0.386, 0.816, 10.792], [4.172, 0.146, 9.244], [1.8, 6.988, 12.936], [6.266, 1.364, 14.945], [10.014, 8.171, 9.437], [2.673, 6.1, 11.831], [0.745, 8.234, 10.464], [7.96, 9.428, 8.482], [1.5, 1.656, 11.611], [8.123, 9.125, 11.043], [6.523, 4.466, 5.99], [3.907, 4.44, 5.854], [3.986, 0.092, 6.099], [8.424, 8.372, 9.659], [1.427, 7.761, 6.024], [8.323, 10.082, 7.056], [4.784, 5.138, 12.91], [4.099, 1.14, 12.36], [5.176, 6.732, 6.091], [1.083, 5.178, 8.677], [6.45, 5.825, 8.209], [5.37, 0.556, 8.238], [7.693, 1.486, 18.294], [10.127, 3.998, 14.983], [7.645, 3.931, 20.626], [1.163, 0.61, 14.154], [6.62, 9.896, 14.847], [9.099, 7.764, 18.222], [7.646, 7.712, 22.005], [0.65, 6.465, 20.424], [4.146, 3.937, 20.636], [5.896, 5.047, 20.91], [4.144, 7.715, 22.011], [10.271, 0.655, 16.534], [5.896, 10.303, 20.918], [0.646, 3.936, 20.636], [9.395, 1.166, 22.398], [4.004, 2.846, 16.618], [2.394, 1.171, 22.406], [4.145, 2.467, 22.029], [5.896, 1.168, 22.396], [0.475, 6.774, 18.36], [9.518, 4.133, 17.038], [3.309, 8.06, 17.662], [2.396, 8.863, 22.442], [2.395, 3.615, 22.449], [8.052, 2.683, 16.478], [0.784, 2.826, 16.799], [9.392, 3.611, 22.447], [0.648, 9.19, 20.626], [4.138, 1.218, 20.443], [5.206, 9.387, 16.178], [2.394, 6.42, 22.389], [2.42, 9.283, 15.683], [7.644, 1.213, 20.44], [5.616, -0.056, 18.745], [2.331, 4.142, 15.003], [9.42, 2.659, 18.541], [9.405, 5.326, 18.786], [4.249, 1.599, 18.323], [8.657, 1.979, 14.13], [4.134, 6.466, 20.425], [7.543, 6.482, 18.287], [0.647, 7.713, 22.01], [5.898, 8.859, 22.437], [2.396, 10.309, 20.923], [7.646, 9.186, 20.619], [6.044, 7.802, 18.009], [8.033, 5.525, 16.576], [4.144, 9.19, 20.626], [2.402, 4.086, 17.128], [0.645, 2.466, 22.03], [3.964, 7.864, 15.713], [9.397, 6.416, 22.378], [-0.047, 1.933, 14.972], [9.396, 5.047, 20.91], [2.395, 5.053, 20.914], [4.331, 6.511, 18.392], [5.993, 2.467, 18.499], [5.899, 3.613, 22.448], [7.988, 8.456, 15.576], [2.457, 5.499, 18.759], [5.894, 6.419, 22.376], [0.647, 1.218, 20.443], [7.645, 2.464, 22.026], [2.362, 0.074, 18.399], [3.196, 6.968, 14.047], [9.394, 8.856, 22.436], [6.616, 3.955, 14.619], [9.372, 9.324, 16.923], [9.397, 10.303, 20.919], [4.022, 5.729, 16.529], [7.644, 6.46, 20.422], [0.636, 1.408, 18.323], [2.214, 9.243, 17.432], [4.603, 6.5, 13.6], [9.788, 6.32, 12.596], [10.352, 8.958, 15.018], [9.46, 0.047, 18.81], [0.736, 5.979, 13.669], [7.492, 6.02, 14.604], [2.458, 2.67, 18.653], [8.976, 8.492, 14.268], [7.485, 10.356, 17.04], [0.935, 4.806, 14.615], [0.794, 8.572, 17.601], [8.895, 5.303, 11.799], [4.467, 4.049, 14.902], [8.839, 7.101, 13.584], [5.618, 6.966, 14.64], [6.026, 9.418, 17.607]]}, "run_times": ["melt and quench of 2 cells with the learned potential PET-MAD, 64 runs (161 atoms): 4,097 to 6,039 s each on 4 vCPUs (AMD EPYC).", "r²SCAN relaxation, 128 runs (161 atoms): 120 to 942 s each on 16 vCPUs (AMD EPYC, Intel Xeon).", "HSE06 single point, 4 runs (161 atoms): 430 to 622 s each on 16 vCPUs (AMD EPYC)."]}